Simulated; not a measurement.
{"formula": "SrBiO3", "space_group": "R-3", "property": "Bader charges", "method": {"name": "r²SCAN, with Bader's analysis of the density", "program": "our DFT code", "known_error": "In our tests on over 100 crystals, our DFT code's and VASP's mean charges of an element differed by 0.01 e in the median, and by about 0.3 e at most, in perchlorates, where our DFT code's match a calculation with all the electrons."}, "notes": ["Sites are numbered by element in the order of the structure's list, and are given only where an element's atoms differ by 0.05 e or more.", "A Bader charge is not an oxidation state: in a salt it's usually smaller, and in an alloy it also counts how the atoms share the space.", "Our own script averages the atoms' charges, and gives any maximum of the density on a bond between two like atoms of a non-metal or metalloid to those atoms.", "The values leave out spin–orbit coupling."], "structure": {"cell": {"a": 6.104, "c": 14.571}, "sites": [["Sr", "6c", 0, 0, 0.2382], ["Bi", "3a", 0, 0, 0], ["Bi", "3b", 0, 0, 0.5], ["O", "18f", 0.0258, 0.4198, 0.7513]], "relaxed_in": "r²SCAN", "starting_structure": "a guess, made by putting other elements into another crystal's structure, and relaxing or resizing it with learned potentials"}, "values": {"mean_charges_e": {"Sr": 1.63, "Bi": 2.26, "O": -1.3}, "charges_of_unlike_sites_e": {"Bi1": 2.52, "Bi2": 1.99}, "mean_basin_volumes_Å3": {"Sr": 17.6, "Bi": 14.8, "O": 15.3}}, "ground_state": {"method": "r²SCAN", "program": "our DFT code", "energy_above_hull_meV_per_atom": 23, "magnetic_order": "none"}, "notes_on_the_results": {"notes": ["The remaining notes are on the crystal's structure and ground state.", "The crystal lies 23 meV per atom above another structure of this formula, a measured one (COD 1008815) in space group P2_1/c.", "At its size, the gap in r²SCAN is typically 20 to 40% too narrow, by our tests, and can be under half the real one."]}, "run_times": {"this_property": ["Our DFT code, r²SCAN single point with Bader charges (10 atoms, 6×6×6 k-mesh): 12 s on 4 vCPUs (AMD EPYC)."]}}